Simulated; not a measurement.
{"formula": "BaMnO2Se", "space_group": "Cmcm", "property": "surface energy and band edges", "of": {"face": "(1 3 1)", "termination": "MnO, with O at 0.29 Å beneath it as cut"}, "method": {"name": "r²SCAN on a slab, with HSE06 for the band edges that are marked so", "program": "dft", "known_error": "Magnets with a gap are untested, and on ten faces of other crystals ionisation energies were on average 0.8 eV too low in r²SCAN and 0.4 eV off in HSE06, and up to 1.7 and 1.1 too low."}, "notes": ["The slab was started in the crystal's magnetic order, and no other was tried at the face.", "The band edges are the crystal's own, and leave out the face's states in the gap.", "The moments are sizes, for each element's outermost atoms, however deep those lie. Each is within a sphere whose radius is about 0.4 of its atom's shortest bond, so a change in that bond at the face changes the value by that alone.", "The cut breaks 5.6 Ba–Se (3.28 to 3.32 Å), 2.8 Ba–O (2.80 Å), 2.8 Mn–O (1.87 Å) and 2.8 Mn–Se (2.38 Å) bonds per nm², for the two new faces together.", "The slab's atoms weren't shaken in DFT, so any distortion that orders the orbitals at the face may have been missed. In our tests with a U on six faces whose ions have a choice of orbitals, shaking lowered two surface energies, by 12 and 23%.", "The slab is bare and stoichiometric. A learned potential (PET-OMat) chose its cut and starting positions, from which r²SCAN relaxed it, with its middle held. A reconstruction may have been missed.", "The remaining notes are on the crystal's structure and ground state.", "r²SCAN can choose the wrong magnetic order, or give one to a crystal that really has none."], "caution": "Some of these results are doubtful; see the notes after them.", "structure": {"cell": {"a": 6.229, "b": 12.213, "c": 5.433}, "sites": [["Ba", "4c", 0, 0.1302, 0.25], ["Mn", "4c", 0, 0.5194, 0.25], ["O", "8e", 0.2977, 0, 0], ["Se", "4c", 0, 0.7141, 0.25]], "relaxed_in": "r²SCAN", "starting_structure": "a calculated one from the Alexandria database", "slab": {"atoms": 120, "thickness_A": 17.3, "surface_cell": {"a": 11.16, "b": 12.83, "gamma": 93.2}}}, "values": {"surface_energy_J_per_m2": 0.39, "ionisation_energy_eV": 4.87, "electron_affinity_eV": 4.15, "ionisation_energy_hse06_eV": 5.44, "electron_affinity_hse06_eV": 4.14, "gap_at_face_eV": 0.48, "filled_surface_states_above_valence_top_eV": 0.23, "tensile_surface_stress_averaged_over_directions_N_per_m": 0.7, "outer_atoms_move_out_from_slab_middle_A": {"O": -0.34, "Mn": -0.68}, "moment_within_spheres_of_topmost_atoms_μB": {"Mn": 3.07}, "their_moment_within_spheres_in_the_crystal_μB": {"Mn": 2.55}}, "ground_state": {"method": "r²SCAN", "program": "dft", "energy_above_hull_meV_per_atom": 99, "magnetic_order": "antiferromagnetic"}, "notes_on_the_results": {"notes": ["Relaxing forms new Se–Se bonds of 2.41 Å.", "It moves Se atoms by up to 1.8 Å, so the values are of a face that has rearranged, and may no longer end as it was cut.", "The remaining notes are on the crystal's structure and ground state.", "The crystal's relaxation moved far from the starting structure.", "Without a U, the gap in r²SCAN of a compound with moments on an open d shell can be several times too narrow."]}, "run_times": {"this_property": ["The learned potential PET-OMat, first guess at the structure, which DFT may not use (20 atoms): 8 s on 4 vCPUs (Intel Xeon).", "The learned potential PET-OMat, screening and relaxations of candidate slabs, 4 runs: from 70 s (at most 96 atoms, 1 face) to 6.9 min (at most 96 atoms, 11 faces) on 16 vCPUs (AMD EPYC), summing to 14 min.", "r²SCAN relaxation in a fixed cell, 6 runs (spin-polarised, cell with vacuum): from 74 s (40 atoms, 12 k-points, 10 steps) to 14 min (100 atoms, 6 k-points, 11 steps) on 16 vCPUs, summing to 34 min.", "r²SCAN single point, 12 runs (spin-polarised): from 16 s (40 atoms, 6 k-points, cell with vacuum) to 15 min (160 atoms, 6 k-points, cell with vacuum) on 16 vCPUs, summing to 33 min.", "r²SCAN single point with band energies, 4 runs (spin-polarised): from 20 s (20 atoms, 64 k-points, bands at 1 k-point) to 10 min (160 atoms, 6 k-points, bands at 14 k-points, cell with vacuum) on 16 vCPUs, summing to 21 min.", "r²SCAN single point with band energies (20 atoms, 24 k-points, bands at 1 k-point, spin-polarised): 48 s on 4 vCPUs (Intel Xeon).", "HSE06 single point, 4 runs (spin-polarised): from 26 s (20 atoms, 24 k-points) to 39 min (80 atoms, 4 k-points, cell with vacuum) on 16 vCPUs, summing to 51 min.", "Together these used 41 vCPU-hours.", "These runs were for 3 cuts of its faces together."]}}